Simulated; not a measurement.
{"formula": "MnSc2SnO6", "space_group": "R3", "property": "lattice thermal conductivity", "of": {"temperature_K": 300}, "method": {"name": "the phonons' Boltzmann equation with three-phonon, four-phonon and isotope scattering but none by spins, and wave-like tunnelling between branches, on forces from r²SCAN+U", "program": "The DFT code, phono3py 4.13 and FourPhonon 1.3, with our own scripts for the force constants", "known_error": "In our test of r²SCAN near 300 K on 44 crystals that are bonded in three dimensions, it lay typically 13% above single crystals' measured values and 50% above polycrystals', and one in ten was off by a factor of 2. None of those was a metal or a magnet, or held hydrogen."}, "notes": ["The crystal is taken as perfectly ordered, and any mixing of its elements on one kind of site, as in a solid solution, would usually lower the conductivity, and greatly if their masses differ widely.", "The conductivity is a mean over directions, for the perfect lattice as it is at 0 K, whether or not that survives to this temperature.", "The force constants were fitted to the forces in 70 randomly displaced supercells, with Born charges found by perturbation theory with PBEsol+U, on the crystal as relaxed in that, with a U of 3.9 eV on Mn.", "The strongest bonds set the cubic forces' share, which says little of a loosely held atom.", "The carriers' medians are weighted by the heat that each mode carries, and that of the free path needn't be the product of the other two. These medians follow whichever modes still carry the heat, so more scattering can raise them.", "Branches are counted from the lowest at each wavevector.", "The phonons' mesh has 1,089 wavevectors, and a listed mode's share of the heat is that of all its equivalent wavevectors together. The modes nearest Γ also stand for the longer waves that the mesh misses, so their shares, and those of the lowest frequencies, depend on the mesh.", "Tunnelling between branches is in the conductivity, and is left out of the shares of the heat and of the medians.", "An element's sites are numbered in the order in which the structure lists them.", "The heat capacity and the diffusivity too are the vibrations' alone.", "Wavevectors q are in the reciprocal axes of the conventional cell.", "The values leave out spin–orbit coupling.", "The remaining notes are on the crystal's structure and ground state.", "In our tests on oxides of divalent Mn or Ni, the gap in r²SCAN with a U was mostly too narrow, by up to 1.8 eV.", "r²SCAN+U can choose the wrong magnetic order, or give one to a crystal that really has none."], "structure": {"cell": {"a": 5.352, "c": 14.373}, "sites": [["Mn", "3a", 0, 0, 0], ["Sc", "3a", 0, 0, 0.2164], ["Sc", "3a", 0, 0, 0.7188], ["Sn", "3a", 0, 0, 0.5111], ["O", "9b", 0.0044, 0.3122, 0.1152], ["O", "9b", 0.0486, 0.6811, 0.2781]], "relaxed_in": "r²SCAN+U (U = 1.7 eV on Mn)", "starting_structure": "a calculated one from the Alexandria database"}, "values": {"conductivity_W_per_m_K": 9.2, "conductivity_by_axis_W_per_m_K": {"a": 9.1, "b": 9.1, "c": 9.4}, "isotopically_pure_conductivity_W_per_m_K": 9.3, "conductivity_in_100_nm_grains_W_per_m_K": 5.1, "conductivity_by_axis_within_one_100_nm_grain_W_per_m_K": {"a": 5.1, "b": 5.1, "c": 5.0}, "frequency_below_which_heat_is_carried_in_100_nm_grains_cm-1": {"50%": 89, "90%": 223}, "percent_of_heat_by_the_lowest_three_branches_in_100_nm_grains": 79, "lattice_thermal_diffusivity_mm2_per_s": 3.4, "isochoric_heat_capacity_MJ_per_m3_K": 2.71, "heat_carriers": {"median_free_path_nm": 75, "median_speed_km_per_s": 3.6, "median_lifetime_ps": 16, "percent_of_heat_capacity_that_carries_half_the_heat": 0.52}, "frequency_below_which_heat_is_carried_cm-1": {"50%": 67, "90%": 157}, "percent_of_heat_by_frequency_cm-1": {"0 to 25": 3, "25 to 50": 22, "50 to 75": 34, "75 to 100": 17, "100 to 125": 10, "125 to 150": 3, "150 to 175": 2, "175 to 200": 1, "200 to 225": 2, "225 to 250": 1, "over 250": 4}, "percent_of_heat_by_branch": {"1": 23, "2": 39, "3": 27, "4": 1, "5": 1, "6": 2, "7 to 30": 7}, "modes_that_carry_the_most_heat": [{"branch": 3, "at": "q = (1/11, 0, 0)", "equivalent_wavevectors": 6, "frequency_cm-1": 50, "speed_km_per_s": 7.5, "lifetime_ps": 47, "percent_of_heat": 9.3}, {"branch": 2, "at": "q = (1/11, 0, 1/3)", "equivalent_wavevectors": 6, "frequency_cm-1": 39, "speed_km_per_s": 3.8, "lifetime_ps": 100, "percent_of_heat": 5.4}, {"branch": 3, "at": "q = (0, 0, 1/3)", "equivalent_wavevectors": 2, "frequency_cm-1": 53, "speed_km_per_s": 6.7, "lifetime_ps": 57, "percent_of_heat": 4.1}, {"branch": 1, "at": "q = (0, 1/11, 1/3)", "equivalent_wavevectors": 6, "frequency_cm-1": 39, "speed_km_per_s": 3.8, "lifetime_ps": 67, "percent_of_heat": 3.5}, {"branch": 2, "at": "q = (1/11, 0, 0)", "equivalent_wavevectors": 6, "frequency_cm-1": 25, "speed_km_per_s": 3.9, "lifetime_ps": 65, "percent_of_heat": 3.4}, {"branch": 1, "at": "q = (1/11, 0, 0)", "equivalent_wavevectors": 6, "frequency_cm-1": 24, "speed_km_per_s": 3.8, "lifetime_ps": 64, "percent_of_heat": 3.1}, {"branch": 2, "at": "q = (0, 1/11, 1/3)", "equivalent_wavevectors": 6, "frequency_cm-1": 40, "speed_km_per_s": 3.8, "lifetime_ps": 56, "percent_of_heat": 2.9}, {"branch": 3, "at": "q = (1/11, 0, 1/3)", "equivalent_wavevectors": 6, "frequency_cm-1": 72, "speed_km_per_s": 6.8, "lifetime_ps": 15, "percent_of_heat": 2.4}], "heat_capacity_weighted_anharmonic_linewidth_percent_of_frequency": 1.7, "cubic_forces_at_classical_thermal_displacements_percent_of_harmonic": 15, "four_phonon_percent_of_heat_carrying_phonons_scattering": 5, "tunnelling_percent_of_conductivity": 3}, "ground_state": {"method": "r²SCAN+U", "program": "dft", "energy_above_hull_meV_per_atom": 35, "magnetic_order": "antiferromagnetic"}, "notes_on_the_results": {"notes": ["The forces are those of the antiferromagnetic state that was calculated, at 0 K. Its spins then have less symmetry than the crystal, so the fit averages the force constants over their domains, and misses the harmonic forces by 0.4%. Heat that the spins carry is left out, and so is their scattering of phonons. That scattering would lower the lattice's part, above all where the spins are disordered. In our test at 300 K, MnF₂, MnO and MnTe, and NiO and Fe₂O₃ with a U, came out at 0.7 to 1.4 times their measured conductivities, but Cr₂O₃ at 3.4 times.", "The conductivity would be 5% higher without four-phonon scattering, and unchanged in the relaxation-time approximation.", "Our own correction for the longest sound waves, which phono3py's mesh samples poorly, gives 15% of the conductivity.", "The grains' walls are taken to scatter every phonon. The conductivity in grains includes 0.31 W/(m K) of tunnelling, which was calculated again with the walls' scattering added to the modes' widths. The values by axis within one grain include tunnelling.", "Tunnelling isn't calculated again for the mean values without four-phonon scattering and with one isotope of each element, but is held at 0.31 W/(m K).", "By the fitted force constants, the lowest optical mode at Γ is 150 cm⁻¹, moving the atoms mostly along c, with 64% of its kinetic energy on Mn, 18% on Sn and 14% on Sc; and the lowest mode of the waves that double the cell, at q = (0, 0, 3/2), is 106 cm⁻¹, moving the atoms mostly perpendicular to c, with 55% of its kinetic energy on Sn, 22% on O (13% on O1) and 18% on Sc (15% on Sc1). A mode can be low because its atoms are heavy, so these shares needn't show which atom is held most loosely.", "A separate calculation of its harmonic spectrum, by frozen waves, found no imaginary mode at its own wavevectors."]}, "run_times": {"this_property": ["Drawing of randomly displaced supercells: 2 s on 4 vCPUs (AMD EPYC).", "r²SCAN+U single point, 74 runs (spin-polarised): from 12 s (60 atoms, 6 k-points) to 45 s (100 atoms, 2×2×2 k-mesh) on 16 vCPUs, summing to 29 min.", "PBEsol+U single point (20 atoms, 36 k-points, spin-polarised): 31 s on 4 vCPUs (AMD EPYC).", "PBEsol+U single point (20 atoms, 168 k-points, spin-polarised): 21 s on 16 vCPUs (AMD EPYC).", "PBEsol+U relaxation (20 atoms, 36 k-points, spin-polarised, 6 steps): 14 s on 16 vCPUs (AMD EPYC).", "PBEsol+U single point with band energies, 2 runs (20 atoms, 168 k-points, spin-polarised): 17 s (bands at 7 k-points) and 49 s (bands at 144 k-points) on 16 vCPUs (AMD EPYC).", "PBEsol+U DFPT permittivity and Born charges with their ground state (20 atoms, 64 k-points, further k-points of its own for the field's response, spin-polarised): 61 s on 16 vCPUs (AMD EPYC).", "phono3py and FourPhonon, phonon Boltzmann transport with three-phonon scattering and randomly sampled four-phonon processes, after a fit of force constants to given forces (10 atoms, 1,089 three-phonon q-points): 4.1 min on 16 vCPUs (AMD EPYC).", "Together these used 9.6 vCPU-hours."]}}